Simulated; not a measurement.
{"property": "adsorption energy", "adsorbate": "SiMe3Cl", "adsorbate_name": "chlorotrimethylsilane", "adsorbate_formula": "C3H9ClSi", "surface": "bare Ir(111)", "series": ["Adsorption of trimethylsilyl compounds, Me3SiX, on bare Ir(111), changing the group X", "Adsorption of the methylchlorosilanes on bare Ir(111), changing the number of Cl", "Adsorption of SiMe3Cl on the close-packed faces of bare metals, changing the metal"], "definition": "The energy of the slab with one adsorbate, less those of the relaxed clean slab and the free adsorbate, so that a negative one means binding. It has no zero-point, thermal or spin–orbit term.", "method": "Plane-wave PAW DFT, with a dipole correction and Gaussian smearing of 0.2 eV, extrapolated to none. r²SCAN+rVV10 relaxed the slabs at a cutoff of 570 eV with a shifted 2×2 mesh, and their energies are single points with a shifted 3×3 mesh. rev-vdW-DF2 and vdW-DF2 each relaxed the lowest structure and its references again, with no search of its own (so a looser form may be lower in it) and with the slab scaled to its own lattice, at 510 eV (570 for vdW-DF2). The free adsorbate is in a box, at Γ with 0.01 eV of smearing, relaxed from a conformer that the learned potential OrbMol chose. The DFT code's cutoffs are the middle of a smooth edge, and its single points have its search for lower electronic states. The slab's runs have no spin.", "slab": "The slab was cut from the bulk crystal, with 4 atomic layers. The lowest 2 are held at the bulk's places. Its cell has 64 Ir, and one adsorbate on one side, which is 0.98 per nm².", "search": "The learned potential PET-MAD with D3 and another learned potential proposed poses from 240 starts and 48 further moves. DFT took a few steps in 11 trials, and went on to relax 4. The search was for the whole molecule, and didn't look for its reactions, whose products may lie much lower. Starts were put in contact, so a barrier may lie between the gas and a structure here.", "known_errors": "Against 16 measured energies of NH₃ and small organic molecules on Cu, Ag, Au and Pt, r²SCAN+rVV10 failed our check. It missed them by 0.22 eV on average (31% of their mean), always binding too strongly, and changes between like cases by 0.22 eV (42%). The other methods' errors in the energies were 11% in rev-vdW-DF2, 34% in vdW-DF2 and 55% in RPBE (4 cases). None of those adsorbates had Cl or Si. Against the RPA on its own structures, on Cu, Ru, Mo and TiN, r²SCAN+rVV10 bound molecules more strongly by 0.42 eV on average (44%, in 38 cases), and atoms and radicals by 0.45 eV (12%, in 17). rev-vdW-DF2 did so by 21% and 13%. In 70 random cases, two searches that were at least as thorough as this one differed by over 0.05 eV in five (by up to 1.2 eV, or about 50%), and in a sixth only one of them found a minimum with the molecule whole. So a lower structure is missed in a few per cent or more. In 25 cases, 1.3 to 2 times the area moved the energy by 0.02 eV on average (1%), and 0.19 at most. On ten metallic faces two more held layers moved CO's and O's energies by 0.06 eV on average (2%), and by 0.13 at most. ", "adsorption_energy_eV": {"r²SCAN+rVV10": -0.76, "rev-vdW-DF2": -0.59, "vdW-DF2": -0.46}, "lower_product_from_another_start": {"about": "So in r²SCAN+rVV10 the whole adsorbate is at best metastable. The barrier to this wasn't calculated and may be high, and other products may lie lower.", "binding": "It is split into C3H9Si (bonded to the surface's Ir) and Cl (bonded to the surface's Ir). Within the adsorbate 1 Si–Cl bond opened."}, "log10_of_the_desorption_rate_per_s": {"about": "Only an estimate, which takes the binding energy for the barrier. Its prefactor of 1e16 per second is assumed, and could be off by two or three powers of ten. Each 0.1 eV of error in the energy is about another, and r²SCAN+rVV10 mostly binds too strongly, so the true rate is probably higher, and may lie outside the range. A reaction may come first.", "150 °C": {"r²SCAN+rVV10": 7, "range_over_the_functionals": [7, 11]}, "300 °C": {"r²SCAN+rVV10": 9, "range_over_the_functionals": [9, 12]}}, "in_r²SCAN+rVV10": {"geometry": {"about": "A bond here is a distance within 0.4 Å of the sum of two covalent radii, or 0.3 Å with H.", "binding": "Its Cl is bonded to 1 Ir of the surface.", "bonds_to_the_surface": {"adsorbate Cl (which had bonds to 1 Si) to surface Ir": {"ang": [2.58], "bond_index_ICOBI": [0.2]}}, "height_of_its_lowest_Cl_over_the_outermost_Ir_ang": 2.62, "its_most_changed_bonds_free_and_adsorbed_ang": {"Si–Cl": [[2.081, 2.144]], "Si–C": [[1.859, 1.849], [1.859, 1.849], [1.859, 1.859]]}, "largest_move_in_the_slab_but_for_H_ang": {"Ir": 0.06}, "shortest_distance_to_its_periodic_images_ang": 5.97}, "parts_of_the_energy_eV": {"straining_the_slab": 0.04, "straining_the_adsorbate": 0.06, "between_its_periodic_images_without_the_slab": 0.0, "joining_the_two_in_those_shapes": -0.86}, "rVV10's_term_within_the_whole_eV": -0.51, "bader_charges_e": {"net_on_the_adsorbate's_atoms": 0.09, "at_its_closest_bonds_before_and_after": {"adsorbate Cl (which had bonds to 1 Si)": [-0.81, -0.71], "surface Ir": [-0.07, 0.03]}}, "dipole_of_the_free_adsorbate_debye": 2.26, "work_function_clean_and_covered_eV": [5.63, 4.3], "d_band_centre_of_the_clean_site_from_the_fermi_level_eV": {"Ir": -2.32}, "other_relaxed_structures": [{"binding": "No atom of it is within bonding distance of the surface, and it has no ordinary hydrogen bond.", "energy_from_the_same_zero_eV": -0.53}], "structure": {"about": "In Å, from the slab's nearest atom, with z along the outward normal.", "cell_ang": [[10.844, 0.0, 0.0], [-5.422, 9.391, 0.0], [0.0, 0.0, 28.0]], "adsorbate": ["Si 0.00 -1.42 3.85", "C -0.01 -0.61 5.52", "H 0.00 -1.38 6.30", "H 0.87 0.02 5.67", "H -0.90 0.01 5.66", "C 1.56 -2.36 3.53", "H 1.66 -3.16 4.26", "H 1.54 -2.83 2.53", "H 2.44 -1.72 3.58", "C -1.54 -2.38 3.52", "H -1.52 -2.86 2.53", "H -1.65 -3.17 4.26", "H -2.43 -1.75 3.56", "Cl -0.01 0.30 2.56"], "nearest_atoms_of_the_slab": ["Ir 0.00 0.00 0.00", "Ir 1.36 -2.36 -0.07", "Ir -1.37 -2.35 -0.07", "Ir -2.71 -4.69 -0.06", "Ir 2.71 -4.69 -0.07", "Ir 0.00 -4.70 -0.07", "Ir -1.36 2.37 -0.07", "Ir 1.36 2.37 -0.07", "Ir 4.07 -2.35 -0.06", "Ir -4.07 -2.35 -0.06", "Ir -2.73 0.00 -0.07", "Ir 2.73 0.00 -0.07"]}}, "as_the_other_functionals_relaxed_it": {"rev-vdW-DF2": {"lattice_longer_by_percent": 0.6, "bond_from_its_Cl_to_Ir_ang": 2.62}, "vdW-DF2": {"lattice_longer_by_percent": 4.0, "binding": "No atom of it is within bonding distance of the surface, and it has no ordinary hydrogen bond.", "distance_from_its_Cl_to_Ir_ang": 3.26}}, "orbital_levels_from_the_vacuum_eV": {"about": "An empty level within 1.2 eV of the vacuum is left out.", "r²SCAN+rVV10": {"free_adsorbate": {"highest_filled": -7.3}}}, "runs_below": "They are those on the slab with its adsorbate, and any that ran out of memory. The references' had like inputs, and are left out with their warnings. The first steps were stopped after six on purpose, which the DFT code can call a failure.", "run_times": ["relaxations with a learned potential, and not DFT (78 atoms): 24 s on one shared H100.", "search for poses with the learned potential PET-MAD-S 1.6.0 and D3 (78 atoms): 724 s on 16 vCPUs (AMD EPYC).", "r²SCAN+rVV10 first steps from several poses in the DFT code, 4 runs (78 atoms): 296 to 1,092 s each on 8 vCPUs (AMD EPYC).", "r²SCAN+rVV10 relaxation, 4 runs (78 atoms): 124 to 331 s each on 8 vCPUs (AMD EPYC).", "r²SCAN+rVV10 single point, 3 runs (78 atoms): 416 to 1,119 s each on 8 vCPUs (AMD EPYC).", "rev-vdW-DF2 relaxation, 2 runs (78 atoms): 177 to 410 s each on 8 vCPUs (AMD EPYC).", "rev-vdW-DF2 single point, 2 runs (78 atoms): 151 to 172 s each on 8 vCPUs (AMD EPYC).", "vdW-DF2 relaxation, 2 runs (78 atoms): 444 to 940 s each on 8 vCPUs (AMD EPYC).", "vdW-DF2 single point, 2 runs (78 atoms): 193 to 196 s each on 8 vCPUs (AMD EPYC)."]}